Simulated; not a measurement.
{"formula": "RbBaZnF6", "space_group": "Imma", "property": "electric field gradients and quadrupole couplings", "method": {"name": "r²SCAN", "program": "dft", "known_error": "In our tests on 74 crystals, none a known magnet or with a U, 83 quadrupole couplings lay typically 10% from the measured ones, but small ones can be far off, and in four salts with nearly degenerate d orbitals Fe's Mössbauer splittings were mostly 1.6 to 3 times too large."}, "notes": ["The gradients are for atoms at rest. Vzz is the tensor's principal value of largest size. A coupling is the size of eQVzz/h, for the isotope's tabulated quadrupole moment Q (Stone, IAEA, INDC(NDS)-0833, 2021). A site's number counts its element's sites in the structure's order.", "The gradients are those of the magnetic state, whose order, uneven filling of the orbitals or slight distortion can give a site a gradient or an asymmetry that the structure's symmetry forbids. Where it makes a site's atoms differ, the largest is given. An NQR line leaves out the hyperfine field of that order, which would split it.", "The remaining notes are on the crystal's structure and ground state.", "By the formula's charges, its anions' p bands have holes, which r²SCAN tends to spread too far. A real crystal would probably trap those, on single anions or between two, and so have a wider gap.", "r²SCAN can choose the wrong magnetic order, or give one to a crystal that really has none."], "structure": {"cell": {"a": 7.884, "b": 8.306, "c": 9.921}, "sites": [["Rb", "4e", 0, 0.25, 0.5833], ["Ba", "4a", 0, 0, 0], ["Zn", "4c", 0.25, 0.25, 0.25], ["F", "4e", 0, 0.25, 0.1769], ["F", "4e", 0, 0.25, 0.8555], ["F", "16j", 0.2041, 0.0907, 0.3783]], "relaxed_in": "r²SCAN", "starting_structure": "a calculated one from the Alexandria database"}, "values": {"sites": {"Rb": {"Vzz_1e21_V_per_m2": -6.82, "asymmetry": 0.3, "isotope": "87Rb", "quadrupole_coupling_size_MHz": 22.0, "highest_NQR_line_MHz": 11.2}, "Ba": {"Vzz_1e21_V_per_m2": -10.4, "asymmetry": 0.01, "isotope": "137Ba", "quadrupole_coupling_size_MHz": 59.5, "highest_NQR_line_MHz": 29.7}, "Zn": {"Vzz_1e21_V_per_m2": -7.94, "asymmetry": 0.01, "Vzz_axis": "at 89° to its shortest bond (to F)", "isotope": "67Zn", "quadrupole_coupling_size_MHz": 23.4, "highest_NQR_line_MHz": 7.03}, "F1": {"Vzz_1e21_V_per_m2": 5.19, "asymmetry": 0.3}, "F2": {"Vzz_1e21_V_per_m2": 0.93, "asymmetry": 0.21}, "F3": {"Vzz_1e21_V_per_m2": 16.3, "asymmetry": 0.07}}}, "ground_state": {"method": "r²SCAN", "program": "dft", "energy_above_hull_meV_per_atom": 36, "magnetic_order": "antiferromagnetic"}, "notes_on_the_results": {"notes": ["Among the atoms of Zn, Vzz lies along 2 different directions."]}, "run_times": {"this_property": ["r²SCAN single point with electric field gradients (18 atoms, 5×5×5 k-mesh, spin-polarised): 42 s on 16 vCPUs (Intel Xeon)."]}}